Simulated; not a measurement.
{"formula": "TiMnSi", "space_group": "Pnma", "property": "Bader charges", "method": {"name": "r²SCAN, with Bader's analysis of the density", "program": "our DFT code", "known_error": "In our tests on over 100 crystals, our DFT code's and VASP's mean charges of an element differed by 0.01 e in the median, and by about 0.3 e at most, in perchlorates, where our DFT code's match a calculation with all the electrons."}, "notes": ["A Bader charge is not an oxidation state: in a salt it's usually smaller, and in an alloy it also counts how the atoms share the space.", "Our own script averages the atoms' charges, and gives any maximum of the density on a bond between two like atoms of a non-metal or metalloid to those atoms.", "Electrons between the atoms, as in an electride, count as an atom's unless the density has a maximum there.", "The remaining notes are on the crystal's structure and ground state.", "r²SCAN can give a metal moments that are too large, or that the real one lacks, and can choose the wrong order."], "values": {"mean_charges_e": {"Ti": 1.33, "Mn": 0.04, "Si": -1.36}, "mean_basin_volumes_Å3": {"Ti": 10.6, "Mn": 13.2, "Si": 18.7}}, "structure": {"cell": {"a": 6.188, "b": 3.689, "c": 7.439}, "sites": [["Ti", "4c", 0.0309, 0.25, 0.1779], ["Mn", "4c", 0.146, 0.25, 0.5591], ["Si", "4c", 0.2604, 0.25, 0.869]], "relaxed_in": "r²SCAN", "starting_structure": "a calculated one from the Alexandria database"}, "ground_state": {"method": "r²SCAN", "program": "our DFT code", "energy_above_hull_meV_per_atom": 13, "magnetic_order": "antiferromagnetic"}, "notes_on_the_results": {"notes": ["The remaining notes are on the crystal's structure and ground state.", "The crystal lies 13 meV per atom above another structure of this formula, one built by analogy with a form of TiReSi, in space group P-62m."]}, "run_times": {"this_property": ["Our DFT code, r²SCAN single point with Bader charges (12 atoms, 500 k-points, spin-polarised): 48 s on 16 vCPUs (AMD EPYC)."]}}